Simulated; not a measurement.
{"formula": "Ag2CdSnSe4", "space_group": "I-42m", "property": "electronic permittivity and Born charges", "method": {"name": "HSE06 perturbation theory, with the ions held, on the structure from r²SCAN+rVV10", "program": "dft", "known_error": "In our tests of HSE06 on 19 crystals without moments, the electronic permittivity was typically 2% from the measured one, and at worst 35% too low."}, "notes": ["The structure's stability wasn't tested in HSE06.", "The remaining notes are on the crystal's structure and ground state.", "The ground state's two gaps alone don't show whether spin–orbit coupling has inverted the bands.", "r²SCAN+rVV10 puts Cu's and Ag's filled d levels too high, so such a compound's gap is typically 0.6 to 1.1 eV too narrow, and can close."], "caution": "Some of these results are doubtful; see the notes after them.", "values": {"electronic_permittivity": null, "refractive_index": null, "principal_refractive_indices": null, "birefringence": null, "reflectance_below_the_gap": null, "electronic_polarisability_Å3_per_formula_unit": null, "electronic_permittivity_tensor": null, "born_charges_e": null}, "structure": {"cell": {"a": 5.971, "c": 12.358}, "sites": [["Ag", "4d", 0, 0.5, 0.25], ["Cd", "2a", 0, 0, 0], ["Sn", "2b", 0, 0, 0.5], ["Se", "8i", 0.2422, 0.2422, 0.3759]], "relaxed_in": "r²SCAN+rVV10", "starting_structure": "a calculated one from the Open Quantum Materials Database"}, "ground_state": {"method": "r²SCAN+rVV10", "program": "dft", "energy_above_hull_meV_per_atom": 14, "magnetic_order": "none"}, "notes_on_the_results": {"notes": ["The numbers that follow are only as calculated, and are too unsure to count as results. The response to a field didn't converge with the k-points of our usual mesh, and no finer one was run.", "Electronic permittivity ε∞, with the ions held: 6.92 in the plane of a and b and 7.15 along c, with a mean of 6.99. Well below the gap and above the vibrations, the mean gives a refractive index of 2.645, and the birefringence is 0.044, with the higher index for a field along c.", "Born charges in e, as means over directions: Ag +1.27, Cd +2.34 (principal values +1.70, +2.67 and +2.67), Sn +2.87, Se −1.94 (principal values −2.69, −1.76 and −1.37).", "Where the gap without exact exchange is narrow or closed, as it is here, HSE06's electronic permittivity can be far off.", "Spin–orbit coupling may invert the bands, and these values, which leave it out, could then be far off.", "The remaining notes are on the crystal's structure and ground state.", "Learned potentials relaxed some other structures of this formula and put them higher, and DFT didn't calculate them, so one may still be lower."]}, "run_times": {"this_property": ["HSE06 single point (8 atoms, 36 k-points): 95 s on 16 vCPUs (Intel Xeon).", "HSE06 DFPT permittivity and Born charges with their ground state (8 atoms, 36 k-points): 13 min on 16 vCPUs (Intel Xeon).", "Together these used 4.0 vCPU-hours."]}}